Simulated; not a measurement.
{"formula": "TmCo2B2C", "space_group": "I4/mmm", "property": "relaxed structure and formation energy", "method": {"name": "r²SCAN", "program": "our DFT code", "known_error": "On magnetic metals in our tests, it missed measured formation enthalpies by 0.08 eV per atom and volumes by 2% on average. Its competing phases and elements may have used one too. Put on one zero, their energies agreed within 0.13 meV per atom in nine of ten, but about one magnetic run in fifty ended in another state."}, "notes": ["A learned potential took the relaxation's first steps, and DFT finished it. No distortion of lower symmetry was looked for, except any that an order of spins or orbitals brings, so the crystal may be unstable against one.", "The hull is built from a list of measured and predicted phases of these elements, in the same method. Most of those were relaxed by a learned potential and then loosely by DFT, which in a few left the potential's cell as it was.", "The states at the Fermi level are averaged over about 0.1 eV.", "Our list of phases has no other structure of this formula, so none was compared.", "Tm is calculated as trivalent, with its 4f electrons held in the core, so their moment and levels are left out. Its PAW file is pslibrary's, regenerated with an added f projector that was set by agreement with VASP.", "Holding 4f in the core leaves false steps in formation energy from one lanthanide to the next. The energy above the hull mostly cancels these steps. r²SCAN puts the magnetic metals Cr, Fe and Co too low in energy beside many of their compounds, so one that has been made can seem unstable, most of all where that element is among its competing phases. In our tests, the formation energies of CoSb, Co₂P, Zr₂Co, HfCo₂, FeGe, FeSi and Cr₃Si lay about 0.1 to 0.2 eV per atom above measured ones, but those of Pt's alloys with Cr or Fe (CrPt₃, FePt, FePt₃ and Fe₃Pt) lay about as far below. A frozen 4f shell overstates the lanthanides' contraction.", "r²SCAN can give a metal moments that are too large, or that the real one lacks, and can choose the wrong order."], "structure": {"cell": {"a": 3.442, "c": 10.607}, "sites": [["Tm", "2a", 0, 0, 0], ["Co", "4d", 0, 0.5, 0.25], ["B", "4e", 0, 0, 0.3588], ["C", "2b", 0, 0, 0.5]], "relaxed_in": "r²SCAN", "before_relaxation": {"source": "a calculated one from the Materials Project", "space_group": "I4/mmm", "cell": {"a": 3.483, "c": 10.401}, "sites": [["Tm", "2a", 0, 0, 0], ["Co", "4d", 0, 0.5, 0.25], ["B", "4e", 0, 0, 0.3559], ["C", "2b", 0, 0, 0.5]]}}, "values": {"formation_energy_eV_per_atom": -0.456, "energy_above_hull_meV_per_atom": 22, "band_gap_eV": 0.0, "states_at_fermi_level_per_eV_per_atom": 0.44, "unenhanced_sommerfeld_coefficient_mJ_per_K2_per_mol_of_atoms": 1.04, "density_g_per_cm3": 8.47, "volume_Å3_per_atom": 10.47, "magnetic_order_without_4f_moments": "antiferromagnetic", "kind_of_order_is_decided_in_this_method": true, "net_moment_without_4f_moments_μB_per_formula_unit": 0.0, "dimensions_of_bonding": 3, "is_polar": false, "nearest_neighbours_Å": {"B–C": 1.5, "Co–B": 2.07, "Tm–C": 2.43}, "neighbours": {"Tm": "4 C at 2.43 Å, 8 B at 2.86 Å, 8 Co at 3.16 Å and 4 Tm at 3.44 Å", "Co": "4 B at 2.07 Å, 4 Co at 2.43 Å and 4 Tm at 3.16 Å [CoB₄ tetrahedron]", "B": "1 C at 1.50 Å, 4 Co at 2.07 Å and 4 Tm at 2.86 Å", "C": "2 B at 1.50 Å (180° apart) and 4 Tm at 2.43 Å"}, "lowest_mixture_of_other_formulas": [{"formula": "TmCo4B4", "space_group": "P4_2/n", "share_of_atoms": 0.6, "formation_energy_eV_per_atom": -0.459, "structure_is_by_analogy": true}, {"formula": "TmCoC2", "space_group": "Amm2", "share_of_atoms": 0.267, "formation_energy_eV_per_atom": -0.427, "structure_is_from": "the Materials Project"}, {"formula": "TmB2C", "space_group": "P4_2/mbc", "share_of_atoms": 0.133, "formation_energy_eV_per_atom": -0.663, "structure_is_from": "the Materials Project"}], "energy_above_that_mixture_meV_per_atom": 22}, "measured": ["The measured magnetic order of its Tm atoms is ferromagnetic, at 0.45 K, by neutron diffraction, on a polycrystal (ElMassalami et al., arXiv:0812.4327, 2008). The calculation holds the 4f electrons of Tm in the core, and so leaves out their moments.", "The measured effective moment of the f ion is 7.6 μB, fitted above 7 K, from a modified Curie–Weiss fit, on a polycrystal (ElMassalami et al., arXiv:0812.4327, 2008).", "A real order can be non-collinear, or repeat over a longer distance than any of the few arrangements that are calculated."], "notes_on_the_results": {"notes": ["Through its 4 C, Tm shares edges with 4 Tm, and corners with 4 Tm (Tm–C–Tm 180°). That count leaves out Co and B.", "The formation energy is relative to hcp Tm (taken without spin, though weak 5d moments would lower that metal by about 25 meV per atom in r²SCAN with 4f frozen), ferromagnetic fcc Co (lower in r²SCAN than its usual form), α-rhombohedral B and graphite.", "The relaxed crystal is itself among the listed phases, one from the Materials Project, and the Materials Project or the COD lists a sample in its space group."]}, "run_times": {"relaxation_and_ground_state": ["The learned potential PET-OMat, first guess at the structure, which DFT may not use (6 atoms): 11 s on 4 vCPUs (AMD EPYC).", "Our DFT code, r²SCAN single point, 7 runs: from 7 s (6 atoms, 147 k-points, spin-polarised) to 27 s (12 atoms, 392 k-points, spin-polarised, light settings) on 4 vCPUs (AMD EPYC), summing to 1.7 min.", "Our DFT code, r²SCAN single point, 6 runs (spin-polarised): from 10 s (12 atoms, 400 k-points, light settings) to 22 s (24 atoms, 256 k-points, light settings) on 16 vCPUs (AMD EPYC), summing to 83 s.", "Our DFT code, r²SCAN relaxation (6 atoms, 576 k-points, spin-polarised, 6 steps): 23 s on 4 vCPUs (AMD EPYC).", "Our DFT code, r²SCAN relaxation, 3 runs (12 atoms, spin-polarised): from 15 s (288 k-points, 6 steps) to 23 s (288 k-points, 8 steps) on 16 vCPUs (AMD EPYC), summing to 56 s.", "Our DFT code, r²SCAN single point, 2 runs (spin-polarised, light settings): 77 s (12 atoms, 392 k-points) and 79 s (6 atoms, 800 k-points) on 4 vCPUs (AMD EPYC).", "Our DFT code, r²SCAN single point with band energies (12 atoms, 726 k-points, bands at 164 k-points, spin-polarised): 17 s on 16 vCPUs (AMD EPYC).", "Together these used 61 vCPU-minutes."]}}